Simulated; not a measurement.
{"material": "amorphous Hf₇₅Mg₂₅ oxide", "family": "amorphous high-κ oxides", "design": {"base": "Hf", "second": "Mg", "second_percent": 25, "third": null, "third_percent": 0, "fourth": null, "fourth_percent": 0, "nitrogen": 0}, "nominal_atomic_percent": {"Hf": 27.27, "Mg": 9.09, "O": 63.64}, "method": "The learned potential PET-MAD-S 1.6 cooled 6 melts of about 99 atoms (starting temperature 4100 to 4200 K) at 91 to 93 K/ps, with its pressure corrected to DFT's, to 45% of their starting temperature, and then to 300 K in a few ps. r²SCAN+rVV10 then relaxed each glass's atoms and volume at 0 K. Springs kept the hot anions from pairing. So fast a quench leaves more disorder than a real glass has, and the composition may really crystallise or unmix. VASP then calculated the cells in r²SCAN+rVV10 at one k-point, without spin. A cell counts as relaxed if no force is over 0.15 eV/Å. A learned potential proposes how the ions follow a strain or a field, and directions in which it slides are pinned. That can leave one cell's modulus a fifth too high. The moduli are Voigt's averages, an upper bound. Neighbours are counted within 1.32 times the cation's usual distance to its three nearest anions, and their means are over the cations. The mean bond length averages each kind of bond's median. The formation energy is from the elements' crystals and molecules, whose runs had their own cutoff and k-meshes, with no correction. The electrons' responses are plain r²SCAN's. The spectrum is of independent electrons on a finer mesh, with the empty bands raised by HSE06's shift. Tauc's line is fitted where α is 30,000 to 200,000 per cm, and no gap is given where it ends well below the cells' lowest transitions. The index is at 633 nm, from ε∞ in a finite field, with that spectrum's dispersion.", "check_against_measurements": {"summary": "Against measurements on dense films and bulk glasses of oxides and oxynitrides, this method's mean error, and its root-mean-square error in a change, were: density 1% low and 5% (45 cases); Young's modulus 18% low and 21% (29 cases); index 1% high and 3% (34 cases); dielectric constant κ 3% low and 37% (76 cases); Tauc gap 13% low and 23% (31 cases, and 1 with no value). Over amorphous materials of all sorts, they were 1% high and 2% for 50 bond lengths, and 1% high and 13% for 53 coordination numbers. No formation energy or thermal conductivity was compared.", "properties": {"density": {"bar": "met", "least_change_taken_as_resolved": "12%"}, "Young's modulus": {"bar": "missed, with an error in a change of 21% (23% among films), against a bar of 11% and 64% for predicting no change", "least_change_taken_as_resolved": "26%"}, "refractive index": {"bar": "missed, with an error in a change of 4.1% among films, against a bar of 3.5% and 19% for predicting no change", "least_change_taken_as_resolved": "7%"}, "dielectric constant κ": {"bar": "missed, with an error in a change of 37% (45% among films), against a bar of 15% and 90% for predicting no change", "least_change_taken_as_resolved": "57%"}, "Tauc gap": {"bar": "missed, with an error in a change of 23%, against a bar of 9% and 39% for predicting no change", "least_change_taken_as_resolved": "26%"}, "mean bond length": {"bar": "missed, with an error in a change of 2.7% among films, against a bar of 2% and 22% for predicting no change", "least_change_taken_as_resolved": "4%"}, "mean coordination number": {"bar": "missed, with an error in a change of 13% (15% among films), against a bar of 10% and 69% for predicting no change", "least_change_taken_as_resolved": "17%"}}}, "density_g_per_cm3": {"mean": 8.394, "standard_error": 0.065, "cells": 6}, "youngs_modulus_gpa": {"mean": 144.51, "standard_error": 3.9, "cells": 6}, "refractive_index": {"mean": 2.024, "standard_error": 0.006, "cells": 4}, "static_dielectric_constant": {"mean": 17.771, "standard_error": 0.593, "cells": 4}, "tauc_gap_ev": {"mean": 5.577, "standard_error": 0.047, "cells": 4}, "mean_coordination": {"mean": 6.056, "standard_error": 0.045, "cells": 6}, "mean_bond_length_angstrom": {"mean": 2.091, "standard_error": 0.004, "cells": 6}, "formation_energy_ev_per_atom": {"mean": -3.582, "standard_error": 0.006, "cells": 6}, "reuss_lower_bound_on_youngs_modulus_gpa": 120.307, "neighbours": {"Hf": {"O": {"number": 6.315, "median_distance_angstrom": 2.102}}, "Mg": {"O": {"number": 5.278, "median_distance_angstrom": 2.05}}, "O": {"Hf": {"number": 2.706, "median_distance_angstrom": 2.102}, "Mg": {"number": 0.754, "median_distance_angstrom": 2.05}}}, "spectrum": {"note": "Near and below the gap it includes the defect states that so fast a quench leaves.", "photon_energy_ev": [4.6, 5.1, 5.6, 6.1, 6.6, 7.1, 7.6, 8.1, 8.6], "epsilon_2": [0.0, 0.0, 0.026, 0.378, 1.309, 2.618, 4.066, 4.827, 5.116]}, "notes_on_the_results": {"remarks": ["HSE06's highest filled and lowest empty levels at Γ, which may be a defect's, lie 5.32, 5.34, 5.39, 5.55 eV apart in the cells. It puts the six levels on each side of the gap 1.11 eV further apart, on average, than r²SCAN does.", "Tauc's line is fitted to the cells' mean r²SCAN spectrum of independent electrons, raised by that much, where α is 30,000 to 200,000 cm⁻¹. α first reaches 10,000 cm⁻¹ at 5.80 eV and 100,000 cm⁻¹ at 6.40 eV.", "The cells' own indices are 2.027, 2.038, 2.012, 2.020, and those cells' mean density is 8.466 g/cm³."]}, "run_times": ["melt and quench on the learned potential PET-MAD-S 1.6 (with VASP's single points, to correct its pressure), 6 runs (99 atoms): 5,594 to 7,441 s each on 4 vCPUs (AMD EPYC).", "r²SCAN+rVV10 relaxation in VASP, 6 runs (99 atoms): 330 to 657 s each on 16 vCPUs (AMD EPYC).", "r²SCAN response to a field in VASP, 4 runs (99 atoms): 709 to 1,779 s each on 16 vCPUs (AMD EPYC, Intel Xeon).", "r²SCAN+rVV10 force constants in VASP, 4 runs (99 atoms): 484 to 889 s each on 16 vCPUs (AMD EPYC, Intel Xeon).", "r²SCAN+rVV10 elastic constants in VASP, 6 runs (99 atoms): 837 to 1,225 s each on 16 vCPUs (AMD EPYC).", "HSE06 levels in VASP, 4 runs (99 atoms): 158 to 267 s each on 16 vCPUs (AMD EPYC, Intel Xeon).", "r²SCAN optical spectrum in VASP, 4 runs (99 atoms): 450 to 734 s each on 16 vCPUs (AMD EPYC, Intel Xeon)."]}